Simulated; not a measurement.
{"formula": "TmAl3C3", "space_group": "P6_3/mmc", "property": "electronic permittivity and Born charges", "method": {"name": "HSE06 perturbation theory, with the ions held, on the structure from r²SCAN", "program": "our DFT code", "known_error": "In our tests of HSE06 on 19 crystals without moments, the electronic permittivity was typically 2% from the measured one, and at worst 35% too low, but no tested crystal had 4f in the core."}, "notes": ["The indices and the reflectance, at normal incidence, hold well below the gap and above the vibrations, and the polarisability is by Clausius and Mossotti's relation. A single permittivity is a mean over directions, and the single index and the reflectance follow from the mean electronic permittivity. The principal indices are listed lowest first, and the birefringence is their spread.", "Tensors have x along a and y in the plane of a and b, and a Born tensor is that of the atom at its site's listed position, with a row for each direction of the field. An element's sites are numbered in the structure's order.", "The structure's stability wasn't tested in HSE06.", "The remaining notes are on the crystal's structure and ground state.", "Tm is calculated as trivalent, with its 4f electrons held in the core, so their moment and levels are left out. Its PAW file is pslibrary's, regenerated with an added f projector that was set by agreement with VASP.", "Tm's empty 4f level may really lie below the conduction band, and narrow the gap."], "caution": "Some of these results are doubtful; see the notes after them.", "values": {"electronic_permittivity": 9.07, "refractive_index": 3.01, "principal_refractive_indices": [2.957, 2.957, 3.118], "birefringence": 0.16, "reflectance_below_the_gap": 0.251, "electronic_polarisability_Å3_per_formula_unit": 14.9, "electronic_permittivity_tensor": [[8.75, 0, 0], [0, 8.75, 0], [0, 0, 9.72]], "born_charges_e": [{"site": "Tm", "mean": 3.84, "tensor": [[3.95, 0, 0], [0, 3.95, 0], [0, 0, 3.62]]}, {"site": "Al1", "mean": 2.88, "tensor": [[2.36, 0, 0], [0, 2.36, 0], [0, 0, 3.92]]}, {"site": "Al2", "mean": 2.33, "tensor": [[2.18, 0, 0], [0, 2.18, 0], [0, 0, 2.65]]}, {"site": "C1", "mean": -3.33, "tensor": [[-2.71, 0, 0], [0, -2.71, 0], [0, 0, -4.56]]}, {"site": "C2", "mean": -4.03, "tensor": [[-3.98, 0, 0], [0, -3.98, 0], [0, 0, -4.14]]}]}, "structure": {"cell": {"a": 3.398, "c": 17.126}, "sites": [["Tm", "2a", 0, 0, 0], ["Al", "2c", "1/3", "2/3", 0.25], ["Al", "4f", "1/3", "2/3", 0.6329], ["C", "2d", "1/3", "2/3", 0.75], ["C", "4f", "1/3", "2/3", 0.0913]], "relaxed_in": "r²SCAN", "starting_structure": "a calculated one from the Materials Project"}, "ground_state": {"method": "r²SCAN", "program": "our DFT code", "energy_above_hull_meV_per_atom": 0, "magnetic_order_without_4f_moments": "none"}, "notes_on_the_results": {"notes": ["Where the gap without exact exchange is narrow or closed, as it is here, HSE06's electronic permittivity can be far off.", "The remaining notes are on the crystal's structure and ground state.", "In r²SCAN, a gap as narrow as this crystal's is often half the real one, or less."]}, "run_times": {"this_property": ["Our DFT code, HSE06 single point (14 atoms, 98 k-points): 38 s on 16 vCPUs (AMD EPYC).", "Our DFT code, HSE06 DFPT permittivity and Born charges with their ground state (14 atoms, 98 k-points, 1,024-point k-mesh for the field's response in a reduced basis, 1,296-point k-mesh for the sum of the electric susceptibility, 16-point k-mesh for the exact exchange in that response): 10 min on 32 vCPUs (AMD EPYC).", "Together these used 5.5 vCPU-hours."]}}